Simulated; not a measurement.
{"formula": "CdNiIO6", "space_group": "P-31c", "property": "band gap", "method": {"name": "HSE06, without phonons or spin–orbit coupling, but for the values that name the coupling", "program": "dft", "known_error": "In our tests on 44 magnetic insulators of 3d metals, HSE06 missed the measured gap, mostly an edge of absorption, by 0.7 eV on average, and was usually too wide."}, "notes": ["Whether the gap is direct is judged in the zone of the magnetic cell, which is twice as large as the crystal's primitive cell and folds its bands.", "That is with the moments along c, and is only an estimate, since a magnet's band edges may be other states in the two methods.", "The remaining notes are on the crystal's structure and ground state.", "r²SCAN can choose the wrong magnetic order, or give one to a crystal that really has none."], "caution": "The crystal's structure or ground state is in some doubt; see the notes after the results.", "values": {"band_gap_eV": 2.34, "gap_type": "indirect", "least_direct_gap_eV": 2.5, "band_gap_with_spin_orbit_eV": 2.34}, "structure": {"cell": {"a": 5.04, "c": 9.725}, "sites": [["Cd", "2b", 0, 0, 0], ["Ni", "2c", "1/3", "2/3", 0.25], ["I", "2d", "2/3", "1/3", 0.25], ["O", "12i", 0.008, 0.3725, 0.6415]], "relaxed_in": "r²SCAN", "starting_structure": "a calculated one from the Alexandria database"}, "ground_state": {"method": "r²SCAN", "program": "dft", "energy_above_hull_meV_per_atom": 0, "band_gap_eV": 0.68, "band_gap_with_spin_orbit_eV": 0.67, "magnetic_order": "antiferromagnetic", "kind_of_order_is_decided_in_this_method": false}, "notes_on_the_results": {"notes": ["Spin–orbit coupling doesn't change the gap in r²SCAN on this structure, and so is taken not to change HSE06's.", "The remaining notes are on the crystal's structure and ground state.", "In its magnetic order, a distortion strains the crystal by up to 2.0% and shifts atoms by up to 0.08 Å, which is averaged out in the structure that is given."]}, "run_times": {"this_property": ["HSE06 single point with band energies (36 atoms, 20 k-points, bands at 9 k-points, spin-polarised): 2.4 min on 32 vCPUs (Intel Xeon)."]}}